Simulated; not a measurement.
{"formula": "MnCoP2", "space_group": "Pmc2_1", "property": "electric field gradients and quadrupole couplings", "method": {"name": "r²SCAN", "program": "dft", "known_error": "In our tests on 74 crystals, none a known magnet or with a U, 83 quadrupole couplings lay typically 10% from the measured ones, but small ones can be far off, and in four salts with nearly degenerate d orbitals Fe's Mössbauer splittings were mostly 1.6 to 3 times too large."}, "notes": ["The gradients are for atoms at rest. Vzz is the tensor's principal value of largest size. A coupling is the size of eQVzz/h, for the isotope's tabulated quadrupole moment Q (Stone, IAEA, INDC(NDS)-0833, 2021). A site's number counts its element's sites in the structure's order.", "The gradients are those of the magnetic state, whose order, uneven filling of the orbitals or slight distortion can give a site a gradient or an asymmetry that the structure's symmetry forbids. Where it makes a site's atoms differ, the largest is given. An NQR line leaves out the hyperfine field of that order, which would split it.", "The remaining notes are on the crystal's structure and ground state.", "r²SCAN puts the magnetic metals Cr, Fe and Co too low in energy beside many of their compounds, so one that has been made can seem unstable, most of all where that element is among its competing phases.", "r²SCAN can give a metal moments that are too large, or that the real one lacks, and can choose the wrong order."], "caution": "Some of these results are doubtful; see the notes after them.", "values": {"sites": {"Mn": {"Vzz_1e21_V_per_m2": -2.65, "asymmetry": 0.95, "isotope": "55Mn", "quadrupole_coupling_size_MHz": 21.2, "highest_NQR_line_MHz": 5.65}, "Co": {"Vzz_1e21_V_per_m2": 1.66, "asymmetry": 0.5, "Vzz_axis": "at 71° to its shortest bond (to P)", "isotope": "59Co", "quadrupole_coupling_size_MHz": 16.8, "highest_NQR_line_MHz": 3.52}, "P1": {"Vzz_1e21_V_per_m2": -4.39, "asymmetry": 0.74}, "P2": {"Vzz_1e21_V_per_m2": 4.34, "asymmetry": 0.89}}}, "structure": {"cell": {"a": 3.254, "b": 5.669, "c": 5.066}, "sites": [["Mn", "2a", 0, 0.0454, 0], ["Co", "2b", 0.5, 0.4482, 0.0018], ["P", "2a", 0, 0.3335, 0.3098], ["P", "2b", 0.5, 0.1804, 0.6899]], "relaxed_in": "r²SCAN", "starting_structure": "a calculated one from the Materials Project"}, "ground_state": {"method": "r²SCAN", "program": "dft", "energy_above_hull_meV_per_atom": 55, "magnetic_order": "antiferromagnetic"}, "notes_on_the_results": {"notes": ["By Löwdin's projections, Co's d orbitals hold 8.00 electrons, and dxy + dx²−y² − (dxz + dyz)/2 − dz² is +0.08, with z along the axis of Vzz. These counts move charge from anions to cations, so they compare only between sites with like neighbours, and to about 0.03 electron. A positive imbalance makes Vzz more positive, but uneven p orbitals, which aren't counted, often outweigh it.", "At Mn, P1 and P2, a coarser mesh of k-points may change the gradient by up to a quarter, or by 0.04 × 10²¹ V/m² where it is small.", "Where the asymmetry is near 1, Vzz's sign and axis say little."]}, "run_times": {"this_property": ["r²SCAN single point with electric field gradients, 2 runs (16 atoms, spin-polarised): 41 s (462 k-points) and 73 s (936 k-points) on 16 vCPUs (AMD EPYC).", "r²SCAN single point (16 atoms, 462 k-points, spin-polarised): 50 s on 16 vCPUs (AMD EPYC).", "Together these used 44 vCPU-minutes."]}}